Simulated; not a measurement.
{"series": "Ions by the loss of OEt from InHₙ(OEt), in the gas", "what_changes": "the number of H ligands, n", "about": "These values are gathered from the members' own records, and the series may have further members that aren't given here. A pair of members is compared in the methods that have both. The methods disagree on it if two put it in opposite orders, each by more than any stated margin, and it's otherwise too close to tell if one is within that margin. Signs are counted likewise. A percentage is null where the mean size is within the margin. Agreement between methods doesn't show that they're right.", "quantities": [{"quantity": "the threshold at 0 K of dissociative attachment, with the electron on what is lost, in eV", "methods_and_checks": ["A threshold is the least energy that an electron has to bring for the parts at rest, with no barrier or resonance calculated, and a negative one means that the step gives out energy. Single points in PySCF, in a triple-zeta basis with diffuse functions (quadruple zeta for CCSD(T)), on ωB97X-D3(BJ) structures, with a shared spin–orbit shift and, unless the value is vertical, zero-point energy. A member may never have been made. Each ion has the lowest form that any start reached. Other isomers weren't searched for, and may lie lower. Thresholds of attachment aren't checked against measurements."], "members": [{"member": "e⁻ + In(OEt) → In + OEt⁻", "ωB97M-V": 1.78, "PBE0-D3(BJ)": 1.75, "r²SCAN-D4": 1.76, "B2GP-PLYP-D3(BJ)": 1.87, "CCSD(T)": 1.81}, {"member": "e⁻ + InH(OEt) → InH + OEt⁻", "ωB97M-V": 0.21, "PBE0-D3(BJ)": 0.27, "r²SCAN-D4": 0.37, "B2GP-PLYP-D3(BJ)": 0.24, "CCSD(T)": 0.18}, {"member": "e⁻ + InH2(OEt) → InH2 + OEt⁻", "ωB97M-V": 1.74, "PBE0-D3(BJ)": 1.65, "r²SCAN-D4": 1.61, "B2GP-PLYP-D3(BJ)": 1.78, "CCSD(T)": 1.78}], "agreement": {"margin": 0.05, "all methods": {"on_each_member's_sign": {"agree": 3, "disagree": 0}, "on_each_pair's_order": {"agree": 2, "disagree": 0, "too_close_to_tell": 1}}, "PBE0-D3(BJ) against ωB97M-V": {"on_each_member's_sign": {"agree": 3, "disagree": 0}, "on_each_pair's_order": {"agree": 2, "disagree": 0, "too_close_to_tell": 1}, "mean_difference": -0.02, "mean_absolute_difference_as_percent_of_the_mean_size": 4.8, "mean_absolute_difference_in_changes_between_members_as_percent_of_their_mean_size": 9.6}, "r²SCAN-D4 against ωB97M-V": {"on_each_member's_sign": {"agree": 3, "disagree": 0}, "on_each_pair's_order": {"agree": 2, "disagree": 0, "too_close_to_tell": 1}, "mean_difference": 0.00333, "mean_absolute_difference_as_percent_of_the_mean_size": 8.3, "mean_absolute_difference_in_changes_between_members_as_percent_of_their_mean_size": 18.5}, "B2GP-PLYP-D3(BJ) against ωB97M-V": {"on_each_member's_sign": {"agree": 3, "disagree": 0}, "on_each_pair's_order": {"agree": 2, "disagree": 0, "too_close_to_tell": 1}, "mean_difference": 0.0533, "mean_absolute_difference_as_percent_of_the_mean_size": 4.3, "mean_absolute_difference_in_changes_between_members_as_percent_of_their_mean_size": 3.8}, "CCSD(T) against ωB97M-V": {"on_each_member's_sign": {"agree": 3, "disagree": 0}, "on_each_pair's_order": {"agree": 2, "disagree": 0, "too_close_to_tell": 1}, "mean_difference": 0.0133, "mean_absolute_difference_as_percent_of_the_mean_size": 2.7, "mean_absolute_difference_in_changes_between_members_as_percent_of_their_mean_size": 4.5}}}, {"quantity": "the threshold at 0 K of dissociative ionisation, in eV", "methods_and_checks": ["A threshold is the least energy that an electron has to bring for the parts at rest, with no barrier or resonance calculated, and a negative one means that the step gives out energy. Single points in PySCF, in a triple-zeta basis with diffuse functions (quadruple zeta for CCSD(T)), on ωB97X-D3(BJ) structures, with a shared spin–orbit shift and, unless the value is vertical, zero-point energy. A member may never have been made. Each ion has the lowest form that any start reached. Other isomers weren't searched for, and may lie lower. The check that follows covers only the members that are marked as within it. On 16 measured thresholds of dissociative ionisation (of halomethanes, three hydrides and three carbonyls), ωB97M-V is off by a mean of 0.25 eV (2.1%), which passes the limit of 3% that was set beforehand, as do its trends."], "members": [{"member": "e⁻ + In(OEt) → In⁺ + OEt + 2 e⁻", "note": "OEt keeps 1 imaginary mode, of up to 64i cm⁻¹, which pushing the atoms that way didn't remove.", "ωB97M-V": 9.09, "PBE0-D3(BJ)": 9.03, "r²SCAN-D4": 9.17, "B2GP-PLYP-D3(BJ)": 9.21, "CCSD(T)": 9.22}, {"member": "e⁻ + InH(OEt) → InH⁺ + OEt + 2 e⁻", "note": "OEt keeps 1 imaginary mode, of up to 64i cm⁻¹, which pushing the atoms that way didn't remove.", "ωB97M-V": 9.78, "PBE0-D3(BJ)": 9.65, "r²SCAN-D4": 9.75, "B2GP-PLYP-D3(BJ)": 9.79, "CCSD(T)": 9.87}, {"member": "e⁻ + InH2(OEt) → InH2⁺ + OEt + 2 e⁻", "note": "OEt keeps 1 imaginary mode, of up to 64i cm⁻¹, which pushing the atoms that way didn't remove.", "ωB97M-V": 9.94, "PBE0-D3(BJ)": 9.82, "r²SCAN-D4": 9.9, "B2GP-PLYP-D3(BJ)": 10.03, "CCSD(T)": 10.12}], "agreement": {"margin": 0.05, "all methods": {"on_each_member's_sign": {"agree": 3, "disagree": 0}, "on_each_pair's_order": {"agree": 3, "disagree": 0}}, "PBE0-D3(BJ) against ωB97M-V": {"on_each_member's_sign": {"agree": 3, "disagree": 0}, "on_each_pair's_order": {"agree": 3, "disagree": 0}, "mean_difference": -0.103, "mean_absolute_difference_as_percent_of_the_mean_size": 1.1, "mean_absolute_difference_in_changes_between_members_as_percent_of_their_mean_size": 8.2}, "r²SCAN-D4 against ωB97M-V": {"on_each_member's_sign": {"agree": 3, "disagree": 0}, "on_each_pair's_order": {"agree": 3, "disagree": 0}, "mean_difference": 0.00333, "mean_absolute_difference_as_percent_of_the_mean_size": 0.5, "mean_absolute_difference_in_changes_between_members_as_percent_of_their_mean_size": 14.1}, "B2GP-PLYP-D3(BJ) against ωB97M-V": {"on_each_member's_sign": {"agree": 3, "disagree": 0}, "on_each_pair's_order": {"agree": 3, "disagree": 0}, "mean_difference": 0.0733, "mean_absolute_difference_as_percent_of_the_mean_size": 0.8, "mean_absolute_difference_in_changes_between_members_as_percent_of_their_mean_size": 12.9}, "CCSD(T) against ωB97M-V": {"on_each_member's_sign": {"agree": 3, "disagree": 0}, "on_each_pair's_order": {"agree": 3, "disagree": 0}, "mean_difference": 0.133, "mean_absolute_difference_as_percent_of_the_mean_size": 1.4, "mean_absolute_difference_in_changes_between_members_as_percent_of_their_mean_size": 10.6}}}, {"quantity": "the threshold at 0 K of dissociative attachment, with the electron on what remains, in eV", "methods_and_checks": ["A threshold is the least energy that an electron has to bring for the parts at rest, with no barrier or resonance calculated, and a negative one means that the step gives out energy. Single points in PySCF, in a triple-zeta basis with diffuse functions (quadruple zeta for CCSD(T)), on ωB97X-D3(BJ) structures, with a shared spin–orbit shift and, unless the value is vertical, zero-point energy. A member may never have been made. Each ion has the lowest form that any start reached. Other isomers weren't searched for, and may lie lower. Thresholds of attachment aren't checked against measurements."], "members": [{"member": "e⁻ + In(OEt) → In⁻ + OEt", "note": "One determinant may give only part of the spin–orbit lowering of the free In⁻, so thresholds that produce it may be too high. OEt keeps 1 imaginary mode, of up to 64i cm⁻¹, which pushing the atoms that way didn't remove.", "ωB97M-V": 3.09, "PBE0-D3(BJ)": 2.84, "r²SCAN-D4": 2.81, "B2GP-PLYP-D3(BJ)": 3.25, "CCSD(T)": 3.17}, {"member": "e⁻ + InH(OEt) → InH⁻ + OEt", "note": "OEt keeps 1 imaginary mode, of up to 64i cm⁻¹, which pushing the atoms that way didn't remove.", "ωB97M-V": 1.49, "PBE0-D3(BJ)": 1.35, "r²SCAN-D4": 1.41, "B2GP-PLYP-D3(BJ)": 1.6, "CCSD(T)": 1.54}, {"member": "e⁻ + InH2(OEt) → InH2⁻ + OEt", "note": "OEt keeps 1 imaginary mode, of up to 64i cm⁻¹, which pushing the atoms that way didn't remove.", "ωB97M-V": 1.92, "PBE0-D3(BJ)": 1.79, "r²SCAN-D4": 1.79, "B2GP-PLYP-D3(BJ)": 2.06, "CCSD(T)": 2.03}], "agreement": {"margin": 0.05, "all methods": {"on_each_member's_sign": {"agree": 3, "disagree": 0}, "on_each_pair's_order": {"agree": 3, "disagree": 0}}, "PBE0-D3(BJ) against ωB97M-V": {"on_each_member's_sign": {"agree": 3, "disagree": 0}, "on_each_pair's_order": {"agree": 3, "disagree": 0}, "mean_difference": -0.173, "mean_absolute_difference_as_percent_of_the_mean_size": 8.0, "mean_absolute_difference_in_changes_between_members_as_percent_of_their_mean_size": 7.5}, "r²SCAN-D4 against ωB97M-V": {"on_each_member's_sign": {"agree": 3, "disagree": 0}, "on_each_pair's_order": {"agree": 3, "disagree": 0}, "mean_difference": -0.163, "mean_absolute_difference_as_percent_of_the_mean_size": 7.5, "mean_absolute_difference_in_changes_between_members_as_percent_of_their_mean_size": 12.5}, "B2GP-PLYP-D3(BJ) against ωB97M-V": {"on_each_member's_sign": {"agree": 3, "disagree": 0}, "on_each_pair's_order": {"agree": 3, "disagree": 0}, "mean_difference": 0.137, "mean_absolute_difference_as_percent_of_the_mean_size": 6.3, "mean_absolute_difference_in_changes_between_members_as_percent_of_their_mean_size": 3.1}, "CCSD(T) against ωB97M-V": {"on_each_member's_sign": {"agree": 3, "disagree": 0}, "on_each_pair's_order": {"agree": 3, "disagree": 0}, "mean_difference": 0.08, "mean_absolute_difference_as_percent_of_the_mean_size": 3.7, "mean_absolute_difference_in_changes_between_members_as_percent_of_their_mean_size": 3.7}}}]}